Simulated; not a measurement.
{"formula": "TaSn", "space_group": "P2_13", "property": "plasma frequency and Fermi velocity", "method": {"name": "r²SCAN", "program": "The DFT code and BoltzTraP2 26.3.1", "known_error": "In our tests on 28 metals, its plasma frequencies missed the measured ones by 13% in the median and were mostly too high, most of all in the magnets Fe and FeSn, at 1.7 and 2.6 times the measured."}, "notes": ["BoltzTraP2 interpolated the bands from 195 irreducible k-points. The sums over the Fermi surface are at 300 K, without spin–orbit coupling. The plasma frequency is Drude's, unscreened. All electrons are taken to have one mean free path λ, which isn't calculated. Correlations that make electrons heavier are left out.", "The remaining notes are on the crystal's structure and ground state.", "r²SCAN puts grey tin, the reference for Sn, about 0.1 eV per atom too far below white tin, the metal (against the real difference in Mehl et al., arXiv:2010.07168). So a metal's formation energy can be about 0.1 eV too high for each Sn atom, as our fit to measured intermetallics also finds, with a wide scatter. That changes its energy above the hull only where elemental Sn is a competing phase."], "values": {"plasma_frequency_eV": 3.78, "rms_fermi_velocity_1e5_m_per_s": 5.57, "resistivity_times_mean_free_path_1e-16_ohm_m2": 19.6}, "structure": {"cell": {"a": 5.419}, "sites": [["Ta", "4a", 0.1104, 0.1104, 0.1104], ["Sn", "4a", 0.4034, 0.4034, 0.4034]], "relaxed_in": "r²SCAN", "starting_structure": "a calculated one from the Alexandria database"}, "ground_state": {"method": "r²SCAN", "program": "dft", "energy_above_hull_meV_per_atom": 109, "magnetic_order": "none"}, "notes_on_the_results": {"notes": ["On their own k-mesh, these sums have 0.35 states per eV and atom at the Fermi level."]}, "run_times": {"this_property": ["r²SCAN single point with band energies, 2 runs (8 atoms, 250 k-points): 12 s (bands at 35 k-points) and 20 s (bands at 88 k-points) on 4 vCPUs (Intel Xeon).", "r²SCAN single point with band energies, 3 runs (8 atoms, 250 k-points): from 12 s to 40 s (both of those: bands at 320 k-points) on 16 vCPUs, summing to 70 s.", "BoltzTraP2, band interpolation and Boltzmann transport, 3 runs (8 atoms, 6 bands): from 3 s (35 irreducible k-points) to 3 s (195 irreducible k-points) on 4 vCPUs (AMD EPYC), summing to 9 s.", "Together these used 21 vCPU-minutes."]}}